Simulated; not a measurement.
{"formula": "YRuCu", "space_group": "Imma", "property": "electric field gradients and quadrupole couplings", "method": {"name": "r²SCAN", "program": "dft", "known_error": "In our tests on 74 crystals, 83 quadrupole couplings of various elements lay typically 10% from the measured ones, and within 25% four times in five, though small ones can be far off."}, "notes": ["The gradients are for atoms at rest. Vzz is the tensor's principal value of largest size. A coupling is the size of eQVzz/h, for the isotope's tabulated quadrupole moment Q (Stone, IAEA, INDC(NDS)-0833, 2021)."], "caution": "Some of these results are doubtful; see the notes after them.", "structure": {"cell": {"a": 5.087, "b": 5.147, "c": 7.78}, "sites": [["Y", "4e", 0, 0.25, 0.6275], ["Ru", "4a", 0, 0, 0], ["Cu", "4c", 0.25, 0.25, 0.25]], "relaxed_in": "r²SCAN", "starting_structure": "a calculated one from the Alexandria database"}, "values": {"sites": {"Y": {"Vzz_1e21_V_per_m2": -1.98, "asymmetry": 0.31}, "Ru": {"Vzz_1e21_V_per_m2": -4.53, "asymmetry": 0.38, "isotope": "101Ru", "quadrupole_coupling_size_MHz": 50.4, "highest_NQR_line_MHz": 14.7}, "Cu": {"Vzz_1e21_V_per_m2": -5.37, "asymmetry": 0.08, "Vzz_axis": "at 53° to its shortest bond (to Cu)", "isotope": "63Cu", "quadrupole_coupling_size_MHz": 28.6, "highest_NQR_line_MHz": 14.3}}}, "ground_state": {"method": "r²SCAN", "program": "dft", "energy_above_hull_meV_per_atom": 0, "magnetic_order": "none"}, "notes_on_the_results": {"notes": ["Among the atoms of Cu, Vzz lies along 2 different directions.", "By Löwdin's projections, Cu's d orbitals hold 9.68 electrons, and dxy + dx²−y² − (dxz + dyz)/2 − dz² is +0.03, with z along the axis of Vzz. These counts move charge from anions to cations, so they compare only between sites with like neighbours, and to about 0.03 electron. A positive imbalance makes Vzz more positive, but uneven p orbitals, which aren't counted, often outweigh it.", "At Y and Ru, a coarser mesh of k-points may change the gradient by up to a quarter, or by 0.04 × 10²¹ V/m² where it is small."]}, "run_times": {"this_property": ["r²SCAN single point with electric field gradients, 2 runs (6 atoms): 11 s (1,944 k-points) and 19 s (3,840 k-points) on 16 vCPUs (AMD EPYC).", "r²SCAN single point (6 atoms, 10×10×10 k-mesh): 34 s on 4 vCPUs (AMD EPYC).", "Together these used 10 vCPU-minutes."]}}